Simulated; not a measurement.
{"formula": "CuZn2InS4", "space_group": "I-42m", "property": "Pockels effect", "method": {"name": "r²SCAN perturbation theory for χ⁽²⁾, the Raman tensors, the Born charges and the vibrations at Γ, in a clamped cell at 0 K and at low optical frequency", "program": "The DFT code, with our own scripts for combining those by Veithen, Gonze and Ghosez's formula", "known_error": "In our tests on three crystals whose gaps in r²SCAN are under 1.5 eV, CdSe's r was 0.9 times the measured one, GaAs's 1.4 times, and CuCl's had the wrong sign."}, "notes": ["r is in Voigt's notation, with x, y and z along a, b and c. Symmetry gives the entries that aren't listed, and all change sign in the inverted crystal.", "Each largest value is over all polarisations of the light and directions of the field. The field's sense, which isn't given, is the one that makes r positive, and its parts' signs follow that.", "A field E changes the refractive index n by −n³rE/2.", "Where copper's 3d shell is filled, it lies too high in r²SCAN, which tends to make the gap far too narrow, so the electrons' response may be several times too large.", "A direction in square brackets is a lattice vector's.", "The remaining notes are on the crystal's structure and ground state.", "r²SCAN puts Cu's and Ag's filled d levels too high, so such a compound's gap is typically 0.6 to 1.1 eV too narrow, and can close."], "structure": {"cell": {"a": 5.453, "c": 10.956}, "sites": [["Cu", "2a", 0, 0, 0], ["Zn", "4d", 0, 0.5, 0.25], ["In", "2b", 0, 0, 0.5], ["S", "8i", 0.2362, 0.2362, 0.1286]], "relaxed_in": "r²SCAN", "starting_structure": "a calculated one from the Materials Project"}, "values": {"largest_r_pm_per_V": 1.8, "largest_n3r_pm_per_V": 30.6, "largest_n3r_over_the_permittivity_along_the_field_pm_per_V": 3.13, "of_the_largest_r": {"light_polarised": "along [110]", "field": "along c", "electrons_part_pm_per_V": 0.47, "ions_part_pm_per_V": 1.33, "clamped_permittivity_along_the_field": 9.78, "vibrations_that_give_most": [{"frequency_cm-1": 257, "part_pm_per_V": 1.68, "kinetic_energy": "65% on S and 30% on Zn"}, {"frequency_cm-1": 337, "part_pm_per_V": -0.68, "kinetic_energy": "89% on S and 10% on In"}, {"frequency_cm-1": 178, "part_pm_per_V": 0.3, "kinetic_energy": "40% on Zn, 27% on Cu and 26% on In"}]}, "r_pm_per_V": {"r63": -1.8, "r41": -1.18}, "electrons_parts_pm_per_V": {"r63": -0.47, "r41": -0.48}, "ions_parts_pm_per_V": {"r63": -1.33, "r41": -0.71}, "refractive_indices_for_light_polarised": {"across c": 2.575, "along c": 2.547}}, "ground_state": {"method": "r²SCAN", "program": "dft", "energy_above_hull_meV_per_atom": 5, "magnetic_order": "none"}, "notes_on_the_results": {"notes": ["The electrons' response keeps r²SCAN's own gap, which is about 1.2 eV on its k-mesh, though a mesh can miss the band edges. The cell is clamped, as above its acoustic resonances, so the part that a piezoelectric strain adds is left out.", "The product n³r is largest for about the same light and field as r.", "The ratio of n³r to the clamped permittivity along the field is largest for about the same light and field as r."]}, "run_times": {"this_property": ["r²SCAN DFPT Raman tensors and χ⁽²⁾ with their ground state (8 atoms, 5×5×5 k-mesh, 640-point k-mesh for the field's response in a reduced basis): 18 min on 16 vCPUs (AMD EPYC).", "r²SCAN DFPT Γ-point phonons, permittivity and Born charges with their ground state (8 atoms, 147 k-points, 1,560-point k-mesh for the field's response in a reduced basis): 4.8 min on 16 vCPUs (AMD EPYC).", "Together these used 5.9 vCPU-hours."]}}